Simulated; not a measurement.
{"formula": "Mg6CdIn", "space_group": "P-6m2", "property": "relaxed structure and formation energy", "method": {"name": "r²SCAN", "program": "dft", "known_error": "On alloys and other crystals with few anions or none in our tests, it missed measured formation enthalpies by 0.05 eV per atom and volumes by 1.5% on average. Its competing phases and elements may have used any of our builds. Put on one zero, their energies agreed within 0.13 meV per atom in nine of ten, but about one magnetic run in fifty ended in another state."}, "notes": ["A learned potential took the relaxation's first steps, and DFT finished it. No distortion of lower symmetry was looked for, except any that an order of spins or orbitals brings, so the crystal may be unstable against one.", "The hull is built from a list of measured and predicted phases of these elements, in the same method. Most of those were relaxed by a learned potential and then loosely by DFT, which in a few left the potential's cell as it was.", "The states at the Fermi level are averaged over about 0.1 eV.", "A label such as Mg1 counts that element's sites, in the structure's order.", "The formation energy is relative to hcp Mg, hcp Cd and tetragonal In.", "Our list of phases has no other structure of this formula, so none was compared.", "The relaxed crystal is itself among the listed phases, one from the Materials Project."], "structure": {"cell": {"a": 6.295, "c": 5.083}, "sites": [["Mg", "3j", 0.5003, 0.4997, 0], ["Mg", "3k", 0.8348, 0.1652, 0.5], ["Cd", "1a", 0, 0, 0], ["In", "1d", "1/3", "2/3", 0.5]], "relaxed_in": "r²SCAN", "before_relaxation": {"source": "a calculated one from the Materials Project", "space_group": "P-6m2", "cell": {"a": 6.287, "c": 5.083}, "sites": [["Mg", "3j", 0.5001, 0.4999, 0], ["Mg", "3k", 0.8341, 0.1659, 0.5], ["Cd", "1a", 0, 0, 0], ["In", "1d", "1/3", "2/3", 0.5]]}}, "values": {"formation_energy_eV_per_atom": -0.093, "energy_above_hull_meV_per_atom": 0, "cohesive_energy_eV_per_atom": 1.81, "band_gap_eV": 0.0, "states_at_fermi_level_per_eV_per_atom": 0.34, "unenhanced_sommerfeld_coefficient_mJ_per_K2_per_mol_of_atoms": 0.81, "density_g_per_cm3": 3.55, "volume_Å3_per_atom": 21.8, "magnetic_order": "none", "dimensions_of_bonding": 3, "is_polar": false, "nearest_neighbours_Å": {"Mg–Cd": 3.11, "Mg–In": 3.13}, "neighbours": {"Mg1": "2 In at 3.13 Å, 8 Mg (4 at 3.13, 2 at 3.14 and 2 at 3.15 Å) and 2 Cd at 3.15 Å [anticuboctahedron]", "Mg2": "2 Cd at 3.11 Å, 8 Mg (2 at 3.12, 4 at 3.13 and 2 at 3.18 Å) and 2 In at 3.15 Å [anticuboctahedron]", "Cd": "12 Mg (6 at 3.11 and 6 at 3.15 Å) [anticuboctahedron]", "In": "12 Mg (6 at 3.13 and 6 at 3.15 Å) [anticuboctahedron]"}, "lowest_mixture_of_other_formulas": [{"formula": "Mg3Cd", "space_group": "P6_3/mmc", "share_of_atoms": 0.5, "formation_energy_eV_per_atom": -0.075, "structure_is_from": "the Materials Project"}, {"formula": "Mg3In", "space_group": "Pm-3m", "share_of_atoms": 0.5, "formation_energy_eV_per_atom": -0.111, "structure_is_from": "the Materials Project"}], "energy_above_that_mixture_meV_per_atom": 0}, "notes_on_the_results": {"notes": ["No moments survive from a start with parallel spins."]}, "run_times": {"relaxation_and_ground_state": ["r²SCAN single point, 3 runs (8 atoms): from 6 s (80 k-points, spin-polarised) to 15 s (640 k-points) on 4 vCPUs, summing to 27 s.", "r²SCAN single point (8 atoms, 252 k-points, spin-polarised, light settings): 5 s on 16 vCPUs (AMD EPYC).", "r²SCAN relaxation, 2 runs (8 atoms, 4 steps): 20 s (288 k-points) and 24 s (640 k-points) on 4 vCPUs (Intel Xeon).", "r²SCAN single point with band energies (8 atoms, 392 k-points, bands at 136 k-points): 28 s on 4 vCPUs (Intel Xeon 6975P-C).", "Together these used 7.9 vCPU-minutes."]}}